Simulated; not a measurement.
{"formula": "SrCaCuGeSi2", "space_group": "Fmmm", "property": "orbital make-up of the electronic states", "method": {"name": "r²SCAN, with Löwdin's projections of the states", "program": "our DFT code", "known_error": "In our tests on 61 crystals, our DFT code and VASP agreed within 0.05 eV on a centre and 1 point on a share nine times in ten, but another choice of orbitals often changes a share by 10 to 60% of itself, and typically moves a centre by 0.1 eV, or by 0.3 for an early metal's d and 0.7 for a metal's p."}, "notes": ["Our DFT code projects the states on free atoms' orbitals, made orthogonal by Löwdin's method, and our own script averages over energy, so counts and shares are approximate.", "A shell's centre is the mean energy of the middle 80% of its filled states, over all its element's atoms, and its marks are the means around their 10% and 90% points. Its count includes its share of the bonds, so a formally empty shell has one too.", "Energies are from the Fermi level, and states are counted down to −12 eV, or −17 for Ge 4s, Ge 4p and Si 3p. A shell may have gaps between its marks, so its centre is a mean and needn't be a level. Weight in a distant band can pull a mark far out, and the centre too.", "Densities of states are of both spins, and are converged to about 5%, except beside narrow peaks and in dips. Those at the Fermi level are averaged over about 0.1 eV, so beside a steep edge they take in its tail.", "The rest of the states lies in shells that aren't named, such as most elements' outer s, or in no orbital, as between the atoms. Most metals' empty p shells aren't projected on, so their neighbours' counts and shares take in part of that weight.", "The empty d shells of Sr and Ca are projected on for the shares, and not for the counts.", "The d shells of Sr and Ca are wide enough to take in part of the neighbours' states, so their weight at the Fermi level can be too high."], "values": {"filled_shells": {"Cu 3d": {"electrons_per_atom": 9.8, "centre_eV": -3.45, "lower_mark_eV": -4.2, "upper_mark_eV": -2.5}, "Ge 4s": {"electrons_per_atom": 1.5, "centre_eV": -8.94, "lower_mark_eV": -10.7, "upper_mark_eV": -3.8}, "Ge 4p": {"electrons_per_atom": 3.5, "centre_eV": -2.83, "lower_mark_eV": -6.5, "upper_mark_eV": -0.7}, "Si 3p": {"electrons_per_atom": 3.5, "centre_eV": -2.8, "lower_mark_eV": -6.7, "upper_mark_eV": -0.8}}, "states_at_the_fermi_level_per_eV_per_atom": 0.13, "mean_states_per_eV_per_atom_in_ranges_from_the_fermi_level": {"−1.5 to 0 eV": 0.37, "−0.3 to 0 eV": 0.21, "0 to 0.3 eV": 0.13, "0 to 1.5 eV": 0.28}, "shares_at_the_fermi_level_percent": {"Si 3p": 36, "Ca 3d": 19, "Sr 4d": 17, "Ge 4p": 15, "Cu 3d": 5, "the rest": 9}, "states_at_the_fermi_level_per_eV_per_atom_of_its_element": {"Sr 4d": 0.13, "Ca 3d": 0.15, "Cu 3d": 0.035, "Ge 4s": 0.002, "Ge 4p": 0.11, "Si 3p": 0.14}}, "structure": {"cell": {"a": 8.208, "b": 9.044, "c": 14.129}, "sites": [["Sr", "8h", 0, 0.245, 0], ["Ca", "8f", 0.25, 0.25, 0.25], ["Cu", "8i", 0, 0, 0.3366], ["Ge", "8i", 0, 0, 0.1706], ["Si", "16n", 0.2443, 0, 0.416]], "relaxed_in": "r²SCAN", "starting_structure": "a calculated one from the Open Quantum Materials Database"}, "ground_state": {"method": "r²SCAN", "program": "our DFT code", "energy_above_hull_meV_per_atom": 14, "magnetic_order": "none"}, "notes_on_the_results": {"notes": ["Within 1.5 eV of the Fermi level the density of states, per eV and atom and averaged over about 0.1 eV, is highest (0.57) at −1.00 eV. Within 1.5 eV of the Fermi level it is lowest (0.12) at +0.10 eV."]}, "run_times": {"this_property": ["Our DFT code, r²SCAN single point with density of states, 2 runs (12 atoms, 7×7×7 k-mesh, 12×12×12 k-mesh for the density of states): 37 to 39 s each on 16 vCPUs (AMD EPYC).", "Of these, the runs added for the analysis of the shells (methods run: r²SCAN) used 9.9 vCPU-minutes.", "Of these, the runs added for the analysis of the Fermi level (methods run: r²SCAN) used 10 vCPU-minutes.", "A calculation may also rest on runs that weren't added for it."]}}